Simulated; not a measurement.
{"material": "amorphous Hf₅₂Zr₃₁Si₁₇ oxide", "family": "optical oxide films and glasses", "design": {"base": "Hf", "second": "Si", "second_percent": 17, "third": "Zr", "third_percent": 31, "fourth": null, "fourth_percent": 0}, "nominal_atomic_percent": {"Hf": 17.33, "O": 66.67, "Si": 5.67, "Zr": 10.33}, "method": "One cell of this glass, which learned potentials quenched from the melt and DFT then relaxed. One cell's values scatter about the glass's. Springs kept the hot anions from pairing. So fast a quench leaves more disorder than a real glass has, and the composition may really crystallise or unmix. VASP then calculated the cells in r²SCAN+rVV10 at one k-point, without spin. A cell counts as relaxed if no force is over 0.15 eV/Å. A learned potential proposes how the ions follow a strain or a field, and directions in which it slides are pinned. That can leave one cell's modulus a fifth too high. The moduli are Voigt's averages, an upper bound. Neighbours are counted within 1.32 times the cation's usual distance to its three nearest anions, and their means are over the cations. The mean bond length averages each kind of bond's median. The formation energy is from the elements' crystals and molecules, whose runs had their own cutoff and k-meshes, with no correction. The electrons' responses are plain r²SCAN's. The spectrum is of independent electrons on a finer mesh, with the empty bands raised by HSE06's shift. Tauc's line is fitted where α is 30,000 to 200,000 per cm, and no gap is given where it ends well below the cells' lowest transitions. The index is at 633 nm, from ε∞ in a finite field, with that spectrum's dispersion.", "check_against_measurements": {"summary": "Against measurements on dense films and bulk glasses of oxides and oxynitrides, this method's mean error, and its root-mean-square error in a change, were: density 1% low and 5% (45 cases); Young's modulus 18% low and 21% (29 cases); index 1% high and 3% (34 cases); dielectric constant κ 3% low and 37% (76 cases); Tauc gap 13% low and 23% (31 cases, and 1 with no value). Over amorphous materials of all sorts, they were 1% high and 2% for 50 bond lengths, and 1% high and 13% for 53 coordination numbers. No formation energy or thermal conductivity was compared.", "properties": {"density": {"bar": "met", "least_change_taken_as_resolved": "12%"}, "Young's modulus": {"bar": "missed, with an error in a change of 21% (23% among films), against a bar of 11% and 64% for predicting no change", "least_change_taken_as_resolved": "26%"}, "refractive index": {"bar": "missed, with an error in a change of 4.1% among films, against a bar of 3.5% and 19% for predicting no change", "least_change_taken_as_resolved": "7%"}, "dielectric constant κ": {"bar": "missed, with an error in a change of 37% (45% among films), against a bar of 15% and 90% for predicting no change", "least_change_taken_as_resolved": "57%"}, "Tauc gap": {"bar": "missed, with an error in a change of 23%, against a bar of 9% and 39% for predicting no change", "least_change_taken_as_resolved": "26%"}, "mean bond length": {"bar": "missed, with an error in a change of 2.7% among films, against a bar of 2% and 22% for predicting no change", "least_change_taken_as_resolved": "4%"}, "mean coordination number": {"bar": "missed, with an error in a change of 13% (15% among films), against a bar of 10% and 69% for predicting no change", "least_change_taken_as_resolved": "17%"}}}, "known_limit": "In the comparison with measurements, five of nine films with much La or Zr had a calculated κ of 1.6 to 1.8 times the measured one, though two of LaLuO₃ had a third too little. So a rise in κ that comes from adding either may not be real.", "atoms_in_the_cell": {"Hf": 17, "O": 66, "Si": 6, "Zr": 10}, "density_g_per_cm3": 7.063, "youngs_modulus_gpa": 135.254, "mean_coordination": 6.03, "mean_bond_length_angstrom": 2.064, "formation_energy_ev_per_atom": -3.576, "static_dielectric_constant": 18.38, "refractive_index": 2.035, "tauc_gap_ev": 5.41, "bulk_modulus_gpa": 126.223, "shear_modulus_gpa": 51.178, "electronic_dielectric_constant": 4.026, "hse06_gap_between_levels_at_gamma_ev": 5.178, "failures": [], "structure_from_the_learned_potential": {"cubic_cell_side_angstrom": 10.685, "positions_angstrom": {"Hf": [[5.81, 5.537, 4.531], [7.524, 6.68, 1.838], [3.487, 0.131, 2.768], [1.116, 2.118, 1.681], [0.107, 1.144, 5.184], [2.534, 2.227, 7.731], [1.203, 7.325, 10.301], [6.781, 7.28, 9.312], [3.921, 4.843, 9.731], [5.581, 1.542, 9.071], [9.718, 7.15, 7.852], [10.188, 4.676, 0.391], [9.71, 9.234, 2.081], [1.633, 9.521, 7.72], [1.005, 5.895, 3.054], [8.676, 1.568, 0.869], [6.182, 9.766, 0.977]], "O": [[6.122, 1.602, 5.343], [5.575, 0.244, 2.626], [8.724, 1.922, 4.592], [10.002, 5.1, 4.387], [4.164, 9.171, 1.685], [3.792, 2.814, 9.202], [8.458, 8.403, 9.062], [4.618, 4.083, 3.802], [7.987, 6.004, 8.137], [5.733, 6.912, 2.911], [7.313, 4.21, 5.235], [6.275, 3.173, 7.886], [3.294, 8.32, 7.247], [7.533, 5.823, 0.033], [2.822, 6.654, 2.984], [0.382, 7.885, 3.228], [3.122, 6.592, 10.53], [7.181, 0.342, 10.329], [9.134, 7.777, 6.069], [2.726, 5.238, 8.193], [10.344, 0.541, 1.391], [9.502, 1.266, 6.988], [7.976, 8.523, 1.076], [6.728, 7.293, 5.336], [2.365, 9.04, 9.853], [0.967, 3.346, 0.17], [1.524, 3.911, 2.818], [3.112, 3.229, 6.176], [9.842, 2.895, 2.078], [1.764, 5.285, 5.051], [4.341, 6.343, 5.794], [2.388, 9.544, 3.769], [0.398, 3.102, 5.591], [3.751, 1.243, 4.577], [7.732, 9.748, 4.957], [10.478, 10.051, 4.178], [9.54, 1.218, 9.508], [7.072, 0.785, 7.751], [1.434, 1.491, 3.652], [3.632, 2.266, 2.191], [8.856, 3.427, 7.954], [7.267, 2.367, 2.366], [1.514, 0.558, 6.488], [9.253, 5.485, 2.062], [6.888, 4.815, 2.769], [1.094, 7.52, 8.24], [2.26, 0.511, 8.944], [4.595, 4.957, 1.05], [4.997, 9.926, 5.377], [10.287, 6.074, 9.656], [10.321, 9.532, 7.881], [5.77, 7.859, 0.299], [4.574, 0.06, 10.243], [2.34, 0.427, 0.992], [6.016, 2.937, 10.541], [0.722, 2.8, 8.28], [0.136, 5.584, 6.915], [4.359, 1.016, 7.309], [8.061, 10.62, 2.133], [0.971, 5.948, 1.099], [0.036, 8.571, 0.59], [8.476, 7.806, 3.405], [6.028, 8.581, 8.019], [8.658, 3.406, 10.53], [1.244, 8.317, 5.794], [5.554, 5.597, 9.003]], "Si": [[4.751, 0.788, 5.754], [0.298, 4.697, 5.605], [2.923, 10.497, 10.274], [8.082, 8.153, 4.941], [1.024, 8.921, 4.322], [9.945, 2.244, 8.274]], "Zr": [[8.58, 10.347, 8.521], [7.362, 4.338, 9.226], [5.1, 8.228, 6.374], [2.838, 3.159, 4.226], [5.362, 3.333, 1.876], [7.62, 2.515, 6.489], [2.349, 6.479, 6.762], [8.564, 3.873, 3.401], [4.107, 7.094, 1.611], [7.218, 0.62, 3.825]]}}, "structure_relaxed_by_dft": {"cubic_cell_side_angstrom": 10.673, "positions_angstrom": {"Hf": [[5.799, 5.522, 4.54], [7.52, 6.668, 1.842], [3.477, 0.144, 2.78], [1.134, 2.117, 1.68], [0.099, 1.138, 5.176], [2.526, 2.222, 7.711], [1.213, 7.296, 10.278], [6.763, 7.27, 9.306], [3.91, 4.826, 9.735], [5.572, 1.541, 9.056], [9.699, 7.122, 7.848], [10.189, 4.655, 0.391], [9.705, 9.226, 2.069], [1.632, 9.518, 7.717], [0.993, 5.892, 3.049], [8.663, 1.561, 0.852], [6.18, 9.768, 0.986]], "O": [[6.114, 1.607, 5.328], [5.565, 0.308, 2.606], [8.734, 1.92, 4.573], [9.988, 5.077, 4.388], [4.185, 9.171, 1.718], [3.787, 2.807, 9.185], [8.453, 8.376, 9.05], [4.604, 4.079, 3.798], [7.963, 5.997, 8.119], [5.732, 6.896, 2.918], [7.297, 4.197, 5.225], [6.261, 3.17, 7.878], [3.296, 8.321, 7.24], [7.534, 5.824, 0.028], [2.808, 6.665, 2.985], [0.37, 7.871, 3.227], [3.125, 6.582, 10.539], [7.164, 0.345, 10.313], [9.136, 7.768, 6.06], [2.71, 5.251, 8.21], [10.322, 0.525, 1.389], [9.486, 1.274, 6.97], [7.979, 8.506, 1.064], [6.721, 7.282, 5.328], [2.367, 9.017, 9.847], [0.996, 3.338, 0.162], [1.512, 3.915, 2.813], [3.137, 3.255, 6.184], [9.843, 2.89, 2.05], [1.766, 5.28, 5.041], [4.336, 6.336, 5.794], [2.377, 9.531, 3.767], [0.445, 3.092, 5.582], [3.726, 1.257, 4.581], [7.728, 9.743, 4.957], [10.46, 10.035, 4.181], [9.515, 1.208, 9.495], [7.054, 0.79, 7.727], [1.427, 1.485, 3.646], [3.588, 2.272, 2.183], [8.841, 3.426, 7.951], [7.272, 2.368, 2.354], [1.519, 0.564, 6.481], [9.247, 5.475, 2.064], [6.88, 4.807, 2.763], [1.084, 7.52, 8.229], [2.261, 0.51, 8.938], [4.602, 4.949, 1.055], [5.0, 9.92, 5.33], [10.281, 6.043, 9.634], [10.312, 9.547, 7.869], [5.766, 7.857, 0.306], [4.569, 0.058, 10.239], [2.337, 0.414, 0.999], [6.006, 2.936, 10.529], [0.718, 2.8, 8.272], [0.14, 5.574, 6.91], [4.348, 1.006, 7.296], [8.034, 10.597, 2.118], [0.964, 5.927, 1.096], [0.048, 8.538, 0.59], [8.461, 7.796, 3.398], [6.037, 8.591, 8.001], [8.644, 3.395, 10.519], [1.24, 8.299, 5.797], [5.539, 5.593, 8.998]], "Si": [[4.743, 0.79, 5.74], [0.305, 4.686, 5.602], [2.92, 10.479, 10.266], [8.077, 8.146, 4.937], [1.016, 8.903, 4.323], [9.929, 2.238, 8.268]], "Zr": [[8.552, 10.314, 8.49], [7.349, 4.332, 9.222], [5.093, 8.228, 6.358], [2.816, 3.169, 4.238], [5.352, 3.321, 1.888], [7.607, 2.518, 6.481], [2.346, 6.476, 6.756], [8.561, 3.864, 3.383], [4.113, 7.093, 1.622], [7.213, 0.625, 3.813]]}}, "run_times": ["melt and quench on the learned potential PET-MAD-S 1.6 (with VASP's single points, to correct its pressure), 6 runs (99 to 102 atoms): 5,488 to 7,656 s each on 4 vCPUs (Intel Xeon).", "r²SCAN+rVV10 relaxation in VASP, 6 runs (99 to 102 atoms): 289 to 756 s each on 16 vCPUs (AMD EPYC, Intel Xeon).", "r²SCAN response to a field in VASP, 4 runs (99 to 102 atoms): 1,697 to 3,050 s each on 16 vCPUs (AMD EPYC).", "r²SCAN+rVV10 force constants in VASP, 4 runs (99 to 102 atoms): 503 to 1,190 s each on 16 vCPUs (AMD EPYC, Intel Xeon).", "r²SCAN+rVV10 elastic constants in VASP, 6 runs (99 to 102 atoms): 886 to 1,419 s each on 16 vCPUs (AMD EPYC).", "HSE06 levels in VASP, 4 runs (99 to 102 atoms): 254 to 330 s each on 16 vCPUs (AMD EPYC).", "r²SCAN optical spectrum in VASP, 4 runs (99 to 102 atoms): 490 to 1,277 s each on 16 vCPUs (AMD EPYC, Intel Xeon)."]}